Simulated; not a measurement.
{"property": "how strain changes a hop's barrier", "host": "silicon", "formula": "Si", "defect": "Ge on a site of Si paired with a vacancy of Si", "symbol": "Ge_Si–v_Si", "method": "Plane-wave PAW DFT, in a supercell of 256 sites with one k-point away from Γ, Gaussian smearing of 0.01 eV and no symmetry, at 0 K and without vibrations, dispersion or spin–orbit coupling. The starts are the lowest form and the highest saddle of the lowest path for long-range travel that a search with elastic bands had found in r²SCAN, without strain and with an older build. That path keeps the vacancy within 4.6 Å of the guest. r²SCAN relaxed the atoms to 0.005 eV/Å without strain, and to 0.01 at each strain of the series. The saddle, to twice those forces, came from a minimum-mode search that tested its curvature and order once but not its ends, and was mostly followed by relaxations across that mode and our own Newton steps along it. HSE06, PBEsol and DD-r²SCAN each moved the atoms again, without strain. Each method has its own lattice and elastic constants, and its cutoff's middle is 450 eV in r²SCAN, 390 eV in HSE06, 390 eV in PBEsol and 450 eV in DD-r²SCAN. DD-r²SCAN is a dielectric-dependent global hybrid on r²SCAN, whose 8.5% of exact exchange is the inverse of r²SCAN's optical permittivity. Each relaxed cell was searched for lower electronic states, with an open shell's net spin held. A strained one starts from the unstrained structure and magnetic order, so another form may come lower under strain. Dipoles come from the stress less the perfect supercell's, averaged over the defect's own symmetry.", "known_error": "This kind missed its check against measurements. The main methods missed five measured migration volumes, all small, by 93% of their mean size on average. Only one was in a host with a gap, germanium, where r²SCAN has the right sign but over twice the size. No saddle's anisotropy was checked. A migration volume can depend on the supercell's size, mostly in oxides and Ge. In r²SCAN a larger supercell changed 13 of 77 migration volumes by over 10% and 0.5 Å³, with a median of 19% among those. Ten of them were among the 32 in oxides, and two among the five in Ge.", "definitions": "Strain and stress are positive in tension. The conventional cell's a lies along x and its b in the plane of x and y, and tensors are listed as xx, yy, zz, yz, xz and xy. The elastic dipole is minus the formation energy's slope in the strain, with the atoms' chemical potentials fixed. The relaxation volume is that energy's slope in the pressure, where 1 Å³ is 6.24 meV/GPa. It's the crystal's change of volume at a fixed number of sites. An atom's listed neighbours are only its nearest, and may leave out bonds that are over about a tenth longer. So these volumes and the series leave out the new site that a vacancy's atom may take elsewhere, which its formation volume and enthalpy would include. The barrier is the saddle's energy over the lowest form's, which needn't lie beside it, and leaves out the defect's formation. The migration dipole is the saddle's less the mean over the lowest form's orientations, and a positive migration volume means that pressure raises the barrier. Under biaxial strain the crystal is a film on the named plane with a free face, and under uniaxial stress a bar along the named direction with free sides, both by linear elasticity. Slopes are for the printed orientation under each equivalent plane or direction. The series takes at each sign the one that lowers the energy most, as if the defect could turn, and does so for the form and the saddle separately, so it gives the easiest copy of this hop, which needn't be enough for long-range travel. The barrier's slopes hold only while a strain splits the lowest form's orientations by less than kT.", "notes": ["Another saddle on the path lay within 0.15 eV of this one, and could become the highest under strain.", "Another form lay within 0.15 eV of the lowest, and could fall below it under strain.", "This charge needn't be the stable one at a given Fermi level.", "PBEsol has no value for the saddle, since an atom moved 0.50 Å from r²SCAN's structure.", "In r²SCAN the search for lower electronic states lowered the saddle by 0.07 eV, and the values are for that lower state."], "host_crystal": {"space_group": "Fd-3m", "a_b_c_Å": {"r²SCAN": [5.444, 5.444, 5.444], "HSE06": [5.439, 5.439, 5.439], "PBEsol": [5.432, 5.432, 5.432], "DD-r²SCAN": [5.438, 5.438, 5.438]}, "volume_per_atom_Å3": {"r²SCAN": 20.17, "HSE06": 20.11, "PBEsol": 20.04, "DD-r²SCAN": 20.1}, "bulk_modulus_GPa": {"r²SCAN": 97, "HSE06": 98, "PBEsol": 94, "DD-r²SCAN": 99}, "elastic_constants_in_r²SCAN_GPa": {"C11": 168, "C12": 61, "C44": 81}, "band_gap_eV": {"r²SCAN": 0.77, "HSE06": 1.14, "PBEsol": 0.47, "DD-r²SCAN": 1.13}, "gap_under_pressure_meV_per_GPa": {"r²SCAN": -17.7, "HSE06": -17.8, "PBEsol": -18.8, "DD-r²SCAN": -17.0}}, "lowest_form": {"charge": 0, "net_spin_μB": 0, "structure_in_r²SCAN": {"point_group_within_0.04_Å": "m", "in_words": "One Ge has 3 Si at 2.40 to 2.53 Å, and lies 0.42 Å from a site of Si, which in the perfect crystal has 4 neighbours at a mean 2.36 Å. A site of Si, which in the perfect crystal has 4 neighbours at a mean 2.36 Å, is empty, with 1 Ge at 2.06 Å and 3 Si at 2.09 to 2.13 Å from its middle. The host's other largest moves are Si by 0.40 Å, Si by 0.40 Å and Si by 0.35 Å.", "nearest_atoms_Å": ["Ge 0.53 0.53 0.70", "Si -1.62 0.54 -2.13", "Si 0.54 -1.62 -2.13", "Si -1.65 -1.65 0.73", "Si 2.17 -0.57 2.08", "Si -0.57 2.17 2.08", "Si 2.03 2.03 -0.69"]}, "Bader_charges_and_volumes_in_r²SCAN": "Ge -0.20 e and 24.3 Å³", "elastic_dipole_eV": {"r²SCAN": [-17.0, -17.0, 1.8, -0.1, -0.1, 0.1], "HSE06": [-19.4, -19.4, 1.2, -0.2, -0.2, 0.2], "PBEsol": [-19.3, -19.3, -2.1, 0.0, 0.0, 0.3], "DD-r²SCAN": [-18.0, -18.0, 1.9, -0.1, -0.1, 0.2]}, "relaxation_volume_Å3": {"r²SCAN": -17.7, "HSE06": -20.4, "PBEsol": -23.2, "DD-r²SCAN": -18.4}}, "saddle": {"charge": 0, "net_spin_μB": 2, "structure_in_r²SCAN": {"point_group_within_0.04_Å": "1", "in_words": "One Ge has 4 Si at 2.38 to 2.40 Å, and lies on a site of Si, which in the perfect crystal has 4 neighbours at a mean 2.36 Å. One Si lies between the sites, with 6 Si at 2.70 to 2.73 Å. A site of Si, which in the perfect crystal has 4 neighbours at a mean 2.36 Å, is empty, with 3 Si at 2.14 to 2.17 Å from its middle. A site of Si, which in the perfect crystal has 4 neighbours at a mean 2.36 Å, is empty, with 3 Si at 2.17 Å from its middle. The largest moments, in μB, are 0.16 on Si, 0.16 on Si, 0.15 on Si and 0.15 on Si.", "nearest_atoms_Å": ["Si -0.51 0.85 -0.17", "Ge 1.54 -2.55 0.51", "Si 0.17 -0.98 1.70", "Si -2.37 -1.01 -0.88", "Si 1.35 2.71 0.54", "Si -1.22 2.71 -2.03", "Si -2.37 1.56 1.69", "Si 1.35 0.15 -2.04", "Si 2.90 -1.18 -0.87", "Si 2.91 -3.94 1.90", "Si 0.15 -3.92 -0.88"]}, "Bader_charges_and_volumes_in_r²SCAN": "Ge -0.41 e and 22.9 Å³; Si +0.09 e and 20.4 Å³", "elastic_dipole_eV": {"r²SCAN": [-13.7, -13.7, -13.7, 5.9, 5.8, -5.7], "HSE06": [-14.4, -14.4, -14.3, 6.1, 5.9, -5.8], "DD-r²SCAN": [-14.0, -14.0, -14.0, 6.1, 6.0, -5.9]}, "relaxation_volume_Å3": {"r²SCAN": -22.7, "HSE06": -23.5, "DD-r²SCAN": -22.7}}, "hop": {"largest_moves_between_its_ends": "Si by (-1.2, -0.8, 1.1) Å", "barrier_eV": {"r²SCAN": 0.53, "HSE06": 0.64, "DD-r²SCAN": 0.55}, "migration_dipole_eV": {"r²SCAN": [-3.0, -3.0, -3.0, 5.9, 5.8, -5.7], "HSE06": [-1.9, -1.9, -1.8, 6.1, 5.9, -5.8], "DD-r²SCAN": [-2.6, -2.6, -2.6, 6.1, 6.0, -5.9]}, "migration_volume_Å3": {"r²SCAN": -5.0, "HSE06": -3.0, "DD-r²SCAN": -4.2}, "slopes_of_the_barrier": {"meV_per_%_of_biaxial_strain": {"(0 0 1), (0 1 0), (1 0 0)": {"r²SCAN": 38, "HSE06": 23, "DD-r²SCAN": 33}}, "meV_per_%_of_strain_under_uniaxial_stress": {"[1 1 0], [1 0 -1]": {"r²SCAN": 79, "HSE06": 73, "DD-r²SCAN": 78}, "[1 -1 0], [1 0 1]": {"r²SCAN": -43, "HSE06": -51, "DD-r²SCAN": -47}, "[0 1 1]": {"r²SCAN": -45, "HSE06": -54, "DD-r²SCAN": -50}, "[0 1 -1]": {"r²SCAN": 81, "HSE06": 75, "DD-r²SCAN": 81}}}, "classical_rates_with_an_assumed_prefactor_of_1e13_per_s": {"at_400_°C": {"log10_of_hops_per_s": {"r²SCAN": 9.0, "HSE06": 8.2, "DD-r²SCAN": 8.9}, "factor_at_1_GPa_of_pressure": {"r²SCAN": 1.7, "HSE06": 1.4, "DD-r²SCAN": 1.6}, "range_of_the_methods_in_decades": 0.8}, "at_1000_°C": {"log10_of_hops_per_s": {"r²SCAN": 10.9, "HSE06": 10.5, "DD-r²SCAN": 10.8}, "factor_at_1_GPa_of_pressure": {"r²SCAN": 1.3, "HSE06": 1.2, "DD-r²SCAN": 1.3}, "range_of_the_methods_in_decades": 0.4}}}, "agreement_of_the_methods": "Each of the defect's volumes and slopes has 3 to 4 methods. Of the 8 that aren't close to zero, they agree on every sign, and their range is a median 16% of the largest size.", "series_in_r²SCAN": {"hydrostatic_pressure": {"volume_change_%": [-1.5, 0.0, 1.5], "pressure_GPa": [1.5, 0.0, -1.4], "lowest_form": {"change_in_formation_energy_meV": [-177, 0, 144], "mean_distance_from_Ge_to_its_3_nearest_Si_Å": [2.439, 2.446, 2.453], "mean_distance_from_an_empty_site_of_Si_to_its_neighbours_Å": [2.046, 2.094, 2.15]}, "saddle": {"change_in_formation_energy_meV": [-218, 0, 195], "mean_distance_from_Ge_to_its_4_nearest_Si_Å": [2.379, 2.39, 2.401], "mean_distance_from_an_empty_site_of_Si_to_its_neighbours_less_any_that_has_left_its_site_Å": [2.138, 2.165, 2.192]}, "barrier_eV": [0.489, 0.53, 0.58]}, "biaxial_strain_on_(0 0 1)_unless_another_is_named": {"strain_%": [-2.0, -1.0, 0.0, 1.0, 2.0], "stress_GPa": [-3.91, -1.9, 0.0, 1.78, 3.46], "volume_change_per_unit_strain": 1.27, "lowest_form": {"plane": ["(0 0 1)", "(0 0 1)", null, "(0 1 0)", "(0 1 0)"], "change_in_formation_energy_meV": [-834, -386, 0, 15, 7], "mean_distance_from_Ge_to_its_3_nearest_Si_Å": [2.435, 2.442, 2.446, 2.454, 2.46], "mean_distance_from_an_empty_site_of_Si_to_its_neighbours_Å": [2.024, 2.052, 2.094, 2.133, 2.173]}, "saddle": {"change_in_formation_energy_meV": [-437, -196, 0, 154, 268], "mean_distance_from_Ge_to_its_4_nearest_Si_Å": [2.374, 2.382, 2.39, 2.399, 2.409], "mean_distance_from_an_empty_site_of_Si_to_its_neighbours_less_any_that_has_left_its_site_Å": [2.119, 2.142, 2.165, 2.189, 2.212]}, "barrier_eV": [0.927, 0.72, 0.53, 0.668, 0.791]}, "uniaxial_stress_along_[1 1 0]_unless_another_is_named": {"strain_%": [-1.0, 0.0, 1.0], "stress_GPa": [-1.76, 0.0, 1.69], "volume_change_per_unit_strain": 0.59, "lowest_form": {"direction": ["[1 -1 0]", null, "[1 0 -1]"], "change_in_formation_energy_meV": [-182, 0, 4], "mean_distance_from_Ge_to_its_3_nearest_Si_Å": [2.439, 2.446, 2.454], "mean_distance_from_an_empty_site_of_Si_to_its_neighbours_Å": [2.073, 2.094, 2.113]}, "saddle": {"direction": ["[0 1 -1]", null, "[0 1 1]"], "change_in_formation_energy_meV": [-156, 0, 11], "mean_distance_from_Ge_to_its_4_nearest_Si_Å": [2.386, 2.39, 2.395], "mean_distance_from_an_empty_site_of_Si_to_its_neighbours_less_any_that_has_left_its_site_Å": [2.16, 2.165, 2.181]}, "barrier_eV": [0.555, 0.53, 0.537]}}, "run_times": ["r²SCAN relaxation and search for lower states of the perfect supercell, in the DFT code (256 atoms): 158 s on 16 vCPUs (AMD EPYC).", "r²SCAN relaxation and search for lower states, in the DFT code (255 atoms): 205 s on 16 vCPUs (AMD EPYC).", "r²SCAN relaxations and searches for lower states under strain of the perfect supercell, in the DFT code, 7 runs (256 atoms): 170 to 340 s each on 16 vCPUs (AMD EPYC).", "r²SCAN relaxations and searches for lower states under strain, in the DFT code (255 atoms): 1,262 s on 16 vCPUs (AMD EPYC).", "r²SCAN saddle search and search for lower states, in the DFT code (255 atoms): 2,165 s on 16 vCPUs (AMD EPYC).", "r²SCAN saddle searches and searches for lower states under strain, in the DFT code (255 atoms): 2,879 s on 16 vCPUs (AMD EPYC).", "HSE06 relaxation and search for lower states of the perfect supercell, in the DFT code (256 atoms): 30 s on one H200.", "HSE06 relaxation and search for lower states, in the DFT code (255 atoms): 41 s on one H100.", "HSE06 saddle search and search for lower states, in the DFT code (255 atoms): 69 s on one H100.", "PBEsol relaxation and search for lower states of the perfect supercell, in the DFT code (256 atoms): 60 s on 16 vCPUs (AMD EPYC).", "PBEsol relaxation and search for lower states, in the DFT code (255 atoms): 79 s on 16 vCPUs (AMD EPYC).", "PBEsol saddle search and search for lower states, in the DFT code (255 atoms): 1,006 s on 16 vCPUs (AMD EPYC).", "DD-r²SCAN relaxation and search for lower states of the perfect supercell, in the DFT code (256 atoms): 47 s on one H200.", "DD-r²SCAN relaxation and search for lower states, in the DFT code (255 atoms): 55 s on one H200.", "DD-r²SCAN saddle search and search for lower states, in the DFT code (255 atoms): 81 s on one H200."]}